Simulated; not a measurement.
{"formula": "C16H16Cl2N4O6", "space_group": "P-1", "property": "refractive index and optical absorption", "method": {"name": "r²SCAN+rVV10 by independent particles, moved to HSE06's gap, without excitons, local fields, phonons or spin–orbit coupling", "program": "dft", "known_error": "In our tests on three crystals of molecules or rare-gas atoms the refractive index was 6 to 9% too high, partly because their relaxed cells are denser than the measured ones."}, "notes": ["Local fields, which are strong in a molecule or a molecular ion, would lower the index most along its bonds, and can halve the birefringence, though they hardly changed a carbonate's.", "The onsets rest on HSE06's gap, which is too narrow in such crystals, and leave out excitons, which lower a real edge and so take back much of that error, or reverse it. In our two tests, that gap lay 0.3 and 0.4 eV above the measured edge of absorption.", "Coordinates of k are in the reciprocal axes of the conventional cell.", "The remaining notes are on the crystal's structure and ground state.", "In a crystal of molecules, the gap in r²SCAN+rVV10 was typically 35 to 45% narrower than by G₀W₀ in our tests."], "values": {"refractive_index_at_long_wavelengths": 1.77, "electronic_permittivity": 3.12, "refractive_index_at_589_nm": 1.83, "refractive_index_at_589_nm_by_polarisation": {"at 37° from a": 1.58, "at 27° from b": 1.84, "at 44° from c": 2.02}, "birefringence_at_long_wavelengths": 0.38, "birefringence_at_589_nm": 0.44, "abbe_number": 17, "onset_of_direct_absorption_at_1_per_μm_eV": 3.61, "onset_above_band_gap_eV": 0.03, "onset_of_direct_absorption_at_10_per_μm_eV": 3.93, "direct_absorption_at_589_nm_per_μm": 0, "efficiency_of_an_ideal_solar_cell_0.5_μm_thick_by_direct_absorption_percent": 0.8}, "structure": {"cell": {"a": 6.676, "b": 8.557, "c": 8.869, "alpha": 64.2, "beta": 84.25, "gamma": 89.13}, "sites": [["C", "2i", 0.0906, 0.0908, 0.3438], ["C", "2i", 0.1797, 0.1957, 0.1689], ["C", "2i", 0.1787, 0.9443, 0.4628], ["C", "2i", 0.1972, 0.3748, 0.0985], ["C", "2i", 0.2836, 0.4649, 0.933], ["C", "2i", 0.3212, 0.196, 0.9146], ["C", "2i", 0.3485, 0.3743, 0.8411], ["C", "2i", 0.3876, 0.8911, 0.4289], ["H", "2i", 0.1095, 0.3244, 0.5917], ["H", "2i", 0.1457, 0.4422, 0.1732], ["H", "2i", 0.1918, 0.4786, 0.4197], ["H", "2i", 0.215, -0.0214, 0.1252], ["H", "2i", 0.2978, 0.6056, 0.8752], ["H", "2i", 0.3598, 0.1161, 0.8494], ["H", "2i", 0.4139, 0.4401, 0.7122], ["H", "2i", 0.4269, 0.2931, 0.4917], ["O", "2i", 0.2113, 0.3566, 0.4947], ["O", "2i", 0.4265, 0.7321, 0.532], ["O", "2i", 0.4922, 0.007, 0.6823], ["N", "2i", 0.086, 0.8555, 0.6164], ["N", "2i", 0.2393, 0.1133, 0.0737], ["Cl", "2i", 0.1411, 0.7274, 0.2179]], "relaxed_in": "r²SCAN+rVV10", "starting_structure": "a measured one from the Crystallography Open Database"}, "ground_state": {"method": "r²SCAN+rVV10", "program": "dft", "energy_above_hull_meV_per_atom": 218, "magnetic_order": "none"}, "notes_on_the_results": {"notes": ["Every transition is moved up by 0.85 eV, which makes the least direct gap 3.61 eV, as in HSE06. The band gap in HSE06 is 3.59 eV, and without phonons nothing is absorbed between the two.", "The transition across r²SCAN+rVV10's least direct gap, at a point near k = (0.02, 0.29, 0.07), is weak: its Kane energy 2|p|²/m is 0.18 eV, as a mean over polarisations. The first transition at that point whose mean Kane energy is 1 eV or more lies 2.19 eV higher.", "Some polarisation reaches 1 per μm at 3.61 eV, and at 3.92 eV all of them do, a spread of 0.31 eV. The first polarisation lies at 54° from c and the last at 43° from b, 87° apart.", "Up to 11 eV, the mean ε₂, smoothed by 0.1 eV, has 5 peaks, of which the lowest in energy and the most prominent are 2.3 at 4.1 eV, 2.6 at 4.7 eV, 3.0 at 5.7 eV and 2.2 at 6.7 eV.", "The remaining notes are on the crystal's structure and ground state.", "Its volume ends 5% smaller than in the measured structure from which it began. The calculation leaves out thermal and zero-point expansion."]}, "run_times": {"this_property": ["HSE06 single point with band energies (44 atoms, 36 k-points, bands at 7 k-points): 33 s on 32 vCPUs (AMD EPYC).", "r²SCAN+rVV10 single point with independent-particle optics (44 atoms, 48 k-points, 184 bands, k·p interpolation between the k-points): 45 s on 16 vCPUs (AMD EPYC).", "r²SCAN+rVV10 single point with independent-particle optics (44 atoms, 48 k-points, 1 k-point for the optics, 63 empty bands): 29 s on 16 vCPUs (AMD EPYC).", "Together these used 37 vCPU-minutes."]}}